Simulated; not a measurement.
{"formula": "PtAs2", "space_group": "Pa-3", "property": "point defect", "of": {"defect": "Si on As's site"}, "method": {"name": "r²SCAN supercell at one k-point, searched from several starting structures in PBEsol, corrected for its size, and set against HSE06's band edges", "program": "VASP 6.6.1, with our DFT code for the band edges and the permittivity, and pydefect 0.10.1 for the correction", "known_error": "Twenty-four acceptors' levels were 0.26 eV from measured ones on average, and mostly too deep; formation energies were 0.5 eV off for Schottky and Frenkel pairs, nearly all in halides, and a like calculation of neutral oxygen vacancies was 0.8 eV off."}, "notes": ["Charges from +1 to −1 were calculated, in a supercell of 48 atoms whose images lie 10.4 Å apart. There, at one mean-value k-point, away from Γ, VASP relaxed eight defect structures with PBEsol, and then, with r²SCAN, the best at each charge that the defect held. A relaxation stops, often at its first step in the second functional, once it is predicted to gain under 4 meV more in the first or 8 meV in the second, and that gain is counted. One that runs out of steps may have up to 50 meV left. The size correction (after Kumagai and Oba) uses a static permittivity of 27.", "This method can miss carriers that trap themselves on low-spin Co in its oxides, so it may miss one on Pt here, and a shallow level may in truth be deep.", "Only the nearest neighbours are listed, so longer bonds may be left out."], "caution": "The crystal's structure or ground state is in some doubt; see the notes after the results.", "values": {"host_band_gap_eV": 0.61, "stable_charges": [0, -1], "transition_levels": [{"charges": "0/-1", "above_valence_band_eV": 0.0, "below_conduction_band_eV": 0.6, "kind": "shallow acceptor"}], "formation_energy_with_fermi_level_at_valence_band_top_eV": {"0": 0.5, "-1": 0.51}, "formation_energy_with_fermi_level_in_mid_gap_eV": 0.2, "growth_for_these_energies": {"favours_the_defect": "most", "chemical_potentials_from_elements_at_0_K_eV": {"Si": -0.18, "As": -0.29}, "in_equilibrium_with": ["solid PtSiAs (structure by analogy)"]}}, "structure": {"cell": {"a": 6.009}, "sites": [["Pt", "4a", 0, 0, 0], ["As", "8c", 0.384, 0.384, 0.384]], "relaxed_in": "r²SCAN", "starting_structure": "a measured one from the Crystallography Open Database"}, "ground_state": {"method": "r²SCAN", "program": "our DFT code", "energy_above_hull_meV_per_atom": 0, "magnetic_order": "none"}, "notes_on_the_results": {"notes": ["Aligned by the mean electrostatic potential, HSE06's valence-band top lies 0.13 eV below r²SCAN's, and its conduction-band bottom 0.13 eV above r²SCAN's, whose gap is 0.35 eV with the supercell's settings. These values leave out spin–orbit coupling, which widens the ground state's gap by 0.02 eV. Unless it is said below, a deep level stays put while those edges move, so its depth changes by that edge's shift.", "The level (0/−1) is shallow: no deeper state of its hole was found by a search that began in PBEsol, and a hydrogen-like model with a calculated band mass of 0.22 free-electron masses binds it by under 0.01 eV.", "At a charge of −1, it has 1 As at 2.38 Å and 3 Pt at 2.46 Å, where As had 1 As at 2.42 Å and 3 Pt at 2.51 Å.", "With the Fermi level less than 0.10 eV below the conduction-band bottom its energy is below zero, so it would form until it had pushed the Fermi level back.", "The remaining notes are on the crystal's structure and ground state.", "In r²SCAN, a gap as narrow as this crystal's is often half the real one, or less."]}, "run_times": {"this_property": ["Our DFT code, r²SCAN single point (12 atoms, 54 k-points): 7 s on 4 vCPUs (AMD EPYC).", "Our DFT code, HSE06 single point with band energies (12 atoms, 5×5×5 k-mesh, bands at 3 k-points): 2.0 min on 16 vCPUs (AMD EPYC).", "Our DFT code, r²SCAN single point with band energies (12 atoms, 5×5×5 k-mesh, bands at 4 k-points): 7 s on 4 vCPUs (AMD EPYC).", "Our DFT code, r²SCAN DFPT Γ-point phonons, permittivity and Born charges with their ground state (12 atoms, 5×5×5 k-mesh, further k-points of its own for the field's response): 61 s on 16 vCPUs (Intel Xeon).", "pydefect, finite-size charge corrections, 7 runs: 2 to 3 s each on 4 vCPUs (AMD EPYC), summing to 15 s.", "Its runs, timed or not, include those on the perfect crystal, and any on an element, but not those behind its hull of competing phases."]}}